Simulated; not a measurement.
{"material": "amorphous Na₂Si₂O₅", "defect": "V in place of Si", "method": "These results are calculated by density functional theory, in the hybrid HSE06 unless a key names another functional. The film is modelled by 6 periodic cells, with no surface, which were chosen from 8 for a low energy, a wide gap and few dangling bonds. First the learned potential PET-MAD-S 1.6 quenched them from the melt at about 70 K/ps, with springs to keep hot anions from pairing. r²SCAN then aged each by keeping whichever of over 100 local disturbances lowered it, and r²SCAN+rVV10 relaxed it to zero stress. Plain r²SCAN then relaxed its atoms once more. Each site is a random Si atom of a cell. The film only relaxes about the defect, and isn't melted or annealed with it, so an impurity that was there during growth may be bonded otherwise. Our plane-wave PAW DFT code relaxed each charge at fixed volume and spin, first in r²SCAN (500 eV) from distorted starts and from the neighbouring charges' structures, and then in HSE06 (450 eV) from the best of those, at the k-point (¼, ¼, ¼), with Γ too for the band edges. Spin–orbit coupling and zero-point motion are left out. Charged cells have Kumagai and Oba's correction, and vertical levels that of Gake et al., both in our own code, with the film's dielectric constants from perturbation theory in r²SCAN, at Γ in one to three of its cells.", "known_error": "In our tests, mostly on vacancies, H and main-group guests in oxides and nitrides, a site's thermodynamic level in HSE06 moved by 0.05 eV in VASP at the same structures (root mean square), by 0.2 in a cell four times as large, and by 0.2 with 60% more starts, which moved a mean of six sites by 0.1. Most hardly moved, and a few by 1 eV or more. Those starts moved HSE06's vertical levels by 0.4 eV, and formation energies in both HSE06 and r²SCAN by 0.2, apart from two sites in Si₃N₄. Where we compared them, HSE06's gaps of such cells lay from about 1.5 eV under measured ones (SiO₂ and AlN) to about 1 over (Nb₂O₅), so whether a level near an edge is in a real film's gap isn't settled.", "check_against_measurements": "In HSE06, eleven vertical levels in amorphous oxides were 0.9 eV from measured absorption, photoemission and detrapping energies (root mean square), which misses our bar of 0.6, though an absorption also has the attraction that these leave out. The error in a change was 1.2 eV, against 2.1 for predicting none. HSE06's thermodynamic levels in two silicate glasses failed against redox potentials in melts: under 80% of pairs were in order, and changes were worse than predicting none. A melt compensates each charge and these cells don't, and the errors follow the defect's charge, by about 1 eV for each unit.", "warnings": ["Some of these results are doubtful; see the notes after them."], "definitions": "A level is the Fermi level at which two relaxed charges are equal in energy, whatever barrier lies between them. A vertical level keeps the atoms of its first charge, and has no attraction between electron and hole. Each method's edges are its own highest filled and lowest empty levels of the same cell with nothing added. They can be tail states, and they and the film's own traps can lie on the miscoordinated atoms that a fast quench leaves. U is the level at which a charge gains an electron less that at which it loses one. It is given only at sites where every carrier is on or beside the defect, and the spin on the V changes in both steps with no bond between anions made or broken, so its mean needn't be the difference of the mean levels. A carrier counts as spread if under about half of it lies in a sphere of 15 atoms' volume. So small a cell can't hold a shallow, hydrogen-like state. A state with no unpaired electron is spin-restricted. Each method has its own state of each charge, which is the lowest that it found, except that one with a spread carrier has to be 0.7 eV lower to count, and one with a carrier trapped elsewhere 0.5 eV. Charges that weren't tried can be lower, as the film itself can trap further carriers. A bond is any contact within 0.45 Å of the covalent radii's sum that no third atom bridges at over 80°. Formation energies have the Fermi level at the method's own valence edge, and exchange atoms with bcc V and Si. They leave out what the glass itself gained, where undoing the defect shows a gain. If the V held all the change, its formal valence would be the charge plus 4.", "charges_tried": ["+1", "0", "−1", "−2"], "sites": 6, "levels": [{"charges": "+1/0", "above_valence_edge_in_hse06_ev": {"mean": 1.58, "standard_deviation": 0.38, "sites": 6}, "below_conduction_edge_in_hse06_ev": {"mean": 3.64, "standard_deviation": 0.4, "sites": 6}, "above_valence_edge_by_site_in_hse06_ev": [1.88, 0.89, 1.42, 1.74, 1.66, 1.87], "above_valence_edge_in_r2scan_ev": {"mean": 1.15, "standard_deviation": 0.35, "sites": 6}}, {"charges": "0/−1", "above_valence_edge_in_hse06_ev": {"mean": 3.62, "standard_deviation": 0.57, "sites": 6}, "below_conduction_edge_in_hse06_ev": {"mean": 1.59, "standard_deviation": 0.6, "sites": 6}, "above_valence_edge_by_site_in_hse06_ev": [4.08, 2.6, 3.4, 3.85, 4.16, 3.65], "above_valence_edge_in_r2scan_ev": {"mean": 3.05, "standard_deviation": 0.55, "sites": 6}}, {"charges": "−1/−2", "above_valence_edge_in_hse06_ev": {"mean": 5.32, "standard_deviation": 0.56, "sites": 6}, "below_conduction_edge_in_hse06_ev": {"mean": -0.11, "standard_deviation": 0.46, "sites": 6}, "above_valence_edge_by_site_in_hse06_ev": [5.92, 5.19, 5.64, 5.83, 4.67, 4.67], "above_valence_edge_in_r2scan_ev": {"mean": 4.34, "standard_deviation": 0.52, "sites": 6}, "notes_on_hse06": ["At 3 of the 6 sites it lies above the conduction edge, so charge −2 is at best metastable."]}], "vertical_levels": [{"from_charge": "+1", "to_charge": "0", "above_valence_edge_in_hse06_ev": {"mean": 3.15, "standard_deviation": 0.46, "sites": 6}, "below_conduction_edge_in_hse06_ev": {"mean": 2.06, "standard_deviation": 0.49, "sites": 6}, "above_valence_edge_by_site_in_hse06_ev": [3.44, 2.25, 3.21, 3.39, 3.19, 3.44]}, {"from_charge": "0", "to_charge": "+1", "above_valence_edge_in_hse06_ev": {"mean": -0.03, "standard_deviation": 0.31, "sites": 6}, "below_conduction_edge_in_hse06_ev": {"mean": 5.25, "standard_deviation": 0.3, "sites": 6}, "above_valence_edge_by_site_in_hse06_ev": [0.35, -0.39, -0.43, 0.14, 0.12, 0.03], "notes_on_hse06": ["At 2 of the 6 sites it lies within the valence band."]}, {"from_charge": "0", "to_charge": "−1", "above_valence_edge_in_hse06_ev": {"mean": 5.26, "standard_deviation": 0.43, "sites": 6}, "below_conduction_edge_in_hse06_ev": {"mean": -0.04, "standard_deviation": 0.44, "sites": 6}, "above_valence_edge_by_site_in_hse06_ev": [5.75, 4.58, 5.03, 5.36, 5.67, 5.16], "notes_on_hse06": ["At 4 of the 6 sites it lies within the conduction band."]}, {"from_charge": "−1", "to_charge": "0", "above_valence_edge_in_hse06_ev": {"mean": 2.01, "standard_deviation": 0.55, "sites": 6}, "below_conduction_edge_in_hse06_ev": {"mean": 3.21, "standard_deviation": 0.61, "sites": 6}, "above_valence_edge_by_site_in_hse06_ev": [2.3, 1.0, 1.87, 2.1, 2.62, 2.14]}, {"from_charge": "−2", "to_charge": "−1", "above_valence_edge_in_hse06_ev": {"mean": 3.1, "standard_deviation": 0.99, "sites": 6}, "below_conduction_edge_in_hse06_ev": {"mean": 2.11, "standard_deviation": 0.95, "sites": 6}, "above_valence_edge_by_site_in_hse06_ev": [2.86, 3.36, 4.12, 4.01, 1.42, 2.84]}], "u_by_charge_in_hse06_ev": {"0": {"mean": 2.05, "standard_deviation": 0.29, "sites": 6}, "−1": {"mean": 1.7, "standard_deviation": 0.78, "sites": 6}}, "states_in_hse06": [{"charge": "+1", "sites_where_it_is_the_lowest_of_the_charges_tried_somewhere_in_the_gap": 6, "sites_by_unpaired_electrons": {"0": 6}, "bonds_of_the_added_V": {"O": {"mean_number": 4.2, "mean_length_angstrom": 1.72}}, "formation_energy_in_r2scan_ev": {"mean": 0.4, "standard_deviation": 0.53, "sites": 6}}, {"charge": "0", "sites_by_where_its_carriers_lie": {"on or beside the defect": 6}, "sites_where_it_is_the_lowest_of_the_charges_tried_somewhere_in_the_gap": 6, "sites_by_unpaired_electrons": {"1": 6}, "sites_by_element_with_most_spin": {"V": 6}, "spin_on_the_added_V_where_the_state_has_unpaired_electrons": {"mean": 0.95, "standard_deviation": 0.02, "sites": 6}, "bonds_of_the_added_V": {"O": {"mean_number": 4.3, "mean_length_angstrom": 1.83}}, "formation_energy_in_r2scan_ev": {"mean": 1.55, "standard_deviation": 0.25, "sites": 6}}, {"charge": "−1", "sites_by_where_its_carriers_lie": {"on or beside the defect": 6}, "sites_where_it_is_the_lowest_of_the_charges_tried_somewhere_in_the_gap": 6, "sites_by_unpaired_electrons": {"2": 6}, "sites_by_element_with_most_spin": {"V": 6}, "spin_on_the_added_V_where_the_state_has_unpaired_electrons": {"mean": 1.82, "standard_deviation": 0.02, "sites": 6}, "bonds_of_the_added_V": {"O": {"mean_number": 4.0, "mean_length_angstrom": 1.89}}, "formation_energy_in_r2scan_ev": {"mean": 4.59, "standard_deviation": 0.37, "sites": 6}}, {"charge": "−2", "sites_by_where_its_carriers_lie": {"on or beside the defect": 6}, "sites_where_it_is_the_lowest_of_the_charges_tried_somewhere_in_the_gap": 3, "sites_by_unpaired_electrons": {"1": 3, "3": 3}, "sites_by_element_with_most_spin": {"V": 6}, "spin_on_the_added_V_where_the_state_has_unpaired_electrons": {"mean": 1.9, "standard_deviation": 0.8, "sites": 6}, "bonds_of_the_added_V": {"O": {"mean_number": 3.7, "mean_length_angstrom": 1.93}, "Na": {"mean_number": 0.3, "mean_length_angstrom": 3.48}, "Si": {"mean_number": 0.2, "mean_length_angstrom": 2.5}}, "formation_energy_in_r2scan_ev": {"mean": 8.93, "standard_deviation": 0.51, "sites": 6}}], "film": {"cells": 6, "atoms_in_a_cell": {"Na": 24, "O": 60, "Si": 24}, "atoms_of_all_its_cells_by_number_of_bonds_in_r2scan": {"Na": {"3": 5, "4": 32, "5": 51, "6": 34, "7": 17, "8": 4, "9": 1}, "O": {"2": 53, "3": 131, "4": 137, "5": 37, "6": 2}, "Si": {"4": 142, "5": 2}}, "density_in_r2scan_rvv10_g_per_cm3": 2.48, "static_dielectric_constant_in_r2scan": 5.89, "electronic_dielectric_constant_in_r2scan": 2.27, "gap_in_hse06_ev": 5.22, "gap_in_r2scan_ev": 4.13}, "notes_on_the_results": {"warnings": ["HSE06 often shares a hole between two O in silica, as at five of our six sites of Al there, where spin resonance finds it on one."]}, "run_times": ["a batch of r²SCAN relaxations in our DFT code, 113 runs (108 atoms): 14 to 1,313 s each on 16 vCPUs (AMD EPYC).", "a batch of r²SCAN single points in our DFT code, 6 runs (108 atoms): 8 to 14 s each on 16 vCPUs (AMD EPYC).", "a batch of HSE06 relaxations in our DFT code, 37 runs (108 atoms): 65 to 2,341 s each on 16 vCPUs (AMD EPYC, Intel Xeon).", "a batch of HSE06 single points in our DFT code, 12 runs (108 atoms): 26 to 1,245 s each on 16 vCPUs (AMD EPYC)."]}